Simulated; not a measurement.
{"formula": "K2CeTeO6", "space_group": "Fm-3m", "property": "effective masses", "method": {"name": "r²SCAN without spin–orbit coupling or phonons, as the bare bands' conductivity masses, averaged over each edge's carriers at 300 K", "program": "The DFT code and BoltzTraP2 26.3.1"}, "notes": ["The distance to the next band is the least at one k-point, among the states within 0.1 eV of the edge.", "Spin–orbit coupling on its heavy atoms can change the masses markedly.", "Values are capped at 50 mₑ. A heavier mass is only rough, and the interpolation's noise can make it far too light.", "The remaining notes are on the crystal's structure and ground state.", "The gap in r²SCAN is typically 20 to 30% too narrow, by our tests."], "caution": "Some of these results are doubtful; see the notes after them.", "values": {"electron_mass_mₑ": "over 50", "electron_density_of_states_mass_mₑ": "over 50", "conduction_bottom_at": "Γ", "distance_to_the_next_conduction_band_eV": 0.11, "hole_mass_mₑ": 2.0, "hole_density_of_states_mass_mₑ": 8.5, "effective_density_of_valence_states_at_300_K_per_cm3": 6.2e+20, "valence_top_at": "Γ", "distance_to_the_next_valence_band_eV": 0.0}, "structure": {"cell": {"a": 8.327}, "sites": [["K", "8c", 0.25, 0.25, 0.25], ["Ce", "4a", 0, 0, 0], ["Te", "4b", 0.5, 0.5, 0.5], ["O", "24e", 0.2679, 0, 0]], "relaxed_in": "r²SCAN", "starting_structure": "a calculated one from the Alexandria database"}, "ground_state": {"method": "r²SCAN", "program": "dft", "energy_above_hull_meV_per_atom": 0, "magnetic_order": "none"}, "notes_on_the_results": {"notes": ["Electrons, whose edge lies at Γ: 3000 mₑ in all directions. Their density-of-states mass, with all bands and valleys, is 57 mₑ. At the edge's own wavevector, the next band lies 0.25 eV higher. Among the states within 0.1 eV of the edge, that vertical distance falls to about 0.11 eV.", "Three bands meet at the valence top, to within 5 meV.", "HSE06 puts the conduction bottom at L, so the electrons' masses may differ from these.", "With spin–orbit coupling the conduction bottom is at X, so the electrons' masses may differ from these.", "The gap of these bands, 1.93 eV, is well under HSE06's with spin–orbit coupling, 3.30, so their edges may be other states than the real ones, or have other shapes.", "The conduction band may be cerium's 4f, which r²SCAN misplaces."], "on_the_method": {"known_error": "We have no test on bands as narrow as its electrons', whose masses depend strongly on the functional, and whose real carriers often hop as small polarons."}}, "run_times": {"this_property": ["r²SCAN single point with band energies, 4 runs (10 atoms, 4×4×4 k-mesh): from 4 s (bands at 1 k-point) to 10 s (bands at 112 k-points) on 4 vCPUs (AMD EPYC), summing to 25 s.", "r²SCAN single point with band energies, 3 runs (10 atoms, 4×4×4 k-mesh): from 7 s (bands at 320 k-points) to 10 s (bands at 195 k-points) on 16 vCPUs (AMD EPYC), summing to 25 s.", "BoltzTraP2, band interpolation and Boltzmann transport (10 atoms, 10 bands, 356 irreducible k-points): 15 s on 4 vCPUs (Intel Xeon).", "Together these used 9.3 vCPU-minutes."]}}